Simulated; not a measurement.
{"formula": "Na2LaCeF8", "space_group": "I-4m2", "property": "band gap", "method": {"name": "HSE06, without phonons or spin–orbit coupling", "program": "dft", "known_error": "We have no test on such magnets, and in our tests on 44 magnetic insulators of 3d metals HSE06 missed the measured gap by 0.7 eV on average."}, "notes": ["The least direct gap is taken within one spin.", "Coordinates of k are in the reciprocal axes of the conventional cell.", "The remaining notes are on the crystal's structure and ground state.", "r²SCAN+U can choose the wrong magnetic order, or give one to a crystal that really has none."], "caution": "Some of these results are doubtful; see the notes after them.", "values": {"band_gap_eV": 4.68, "gap_type": "indirect, but nearly direct", "valence_top_at": "zone-boundary point k = (0.5, 0.5, 0)", "conduction_bottom_at": "Γ", "least_direct_gap_eV": 4.7, "least_direct_gap_at": "Γ", "sizes_of_the_largest_moments_within_atomic_spheres_μB": {"Ce": 0.95}}, "structure": {"cell": {"a": 5.617, "c": 11.304}, "sites": [["Na", "2a", 0, 0, 0], ["Na", "2c", 0, 0.5, 0.25], ["La", "2b", 0, 0, 0.5], ["Ce", "2d", 0, 0.5, 0.75], ["F", "16j", 0.2417, 0.2513, 0.6257]], "relaxed_in": "r²SCAN+U (U = 1 eV on Ce)", "starting_structure": "a calculated one from the Alexandria database"}, "ground_state": {"method": "r²SCAN+U", "program": "dft", "energy_above_hull_meV_per_atom": 27, "band_gap_eV": 1.97, "magnetic_order": "ferromagnetic", "kind_of_order_is_decided_in_this_method": false}, "notes_on_the_results": {"notes": ["Both edges belong to the majority spin.", "HSE06's state is the lower of two that were found with the d or f orbitals filled differently, by 100 meV per atom.", "The remaining notes are on the crystal's structure and ground state.", "The magnetic order is undecided, since the lowest states are too close to rank with confidence."]}, "run_times": {"this_property": ["HSE06 single point with band energies, 2 runs (12 atoms, 75 k-points, bands at 4 k-points, spin-polarised): 3.2 to 3.8 min each on 16 vCPUs (Intel Xeon).", "PBEsol+U single point, 2 runs (12 atoms, 16 k-points, spin-polarised): 6 to 8 s each on 4 vCPUs (Intel Xeon).", "PBEsol+U search for the lowest filling of the orbitals (12 atoms, 16 k-points, spin-polarised, light settings): 19 s on 4 vCPUs (Intel Xeon).", "Together these used 1.9 vCPU-hours."]}}